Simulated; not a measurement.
{"formula": "TiNi7", "space_group": "P-6m2", "property": "Bader charges", "method": {"name": "r²SCAN, with Bader's analysis of the density", "program": "our DFT code", "known_error": "In our tests on over 100 crystals, our DFT code's and VASP's mean charges of an element differed by 0.01 e in the median, and by about 0.3 e at most, in perchlorates, where our DFT code's match a calculation with all the electrons."}, "notes": ["Sites are numbered by element in the order of the structure's list, and are given only where an element's atoms differ by 0.05 e or more.", "A Bader charge is not an oxidation state: in a salt it's usually smaller, and in an alloy it also counts how the atoms share the space.", "Our own script averages the atoms' charges, and gives any maximum of the density on a bond between two like atoms of a non-metal or metalloid to those atoms.", "Electrons between the atoms, as in an electride, count as an atom's unless the density has a maximum there.", "The remaining notes are on the crystal's structure and ground state.", "r²SCAN can give a metal moments that are too large, or that the real one lacks, and can choose the wrong order."], "structure": {"cell": {"a": 4.994, "c": 4.061}, "sites": [["Ti", "1a", 0, 0, 0], ["Ni", "1d", "1/3", "2/3", 0.5], ["Ni", "3j", 0.4985, 0.5015, 0], ["Ni", "3k", 0.8283, 0.1717, 0.5]], "relaxed_in": "r²SCAN", "starting_structure": "a calculated one from the Alexandria database"}, "values": {"mean_charges_e": {"Ti": 1.43, "Ni": -0.2}, "charges_of_unlike_sites_e": {"Ni1": 0.05, "Ni2": -0.25, "Ni3": -0.25}, "mean_basin_volumes_Å3": {"Ti": 8.8, "Ni": 11.3}}, "ground_state": {"method": "r²SCAN", "program": "our DFT code", "energy_above_hull_meV_per_atom": 87, "magnetic_order": "ferromagnetic"}, "run_times": {"this_property": ["Our DFT code, r²SCAN single point with Bader charges (8 atoms, 1,200 k-points, spin-polarised): 2.4 min on 4 vCPUs (AMD EPYC)."]}}